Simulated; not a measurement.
{"reaction": "[Pt(C₂H₄NO₂)(H₂O)₂]⁺ ⇌ [Pt(C₂H₄NO₂)(OH)(H₂O)] + H⁺", "what": "Loss of a proton from Pt(II) with 1 × glycinate, at a net charge of +1", "ligand": {"name": "glycinate", "as_a_neutral_molecule": "C₂H₅NO₂", "SMILES_without_its_movable_protons,_and_with_its_donors_numbered": "[NH2:1]CC([O-:2])=[O:3]"}, "about": "An equilibrium in water at 25 °C and infinite dilution, of the sort that decides what wet etches, cleans and polishes dissolve and keep in solution. A complex here has one central atom, and is given in its lowest form found, with whatever number of bound waters that has. Ions and ligands are crossed to fill series, so many of these species would really precipitate, polymerise or react further, or form too slowly to be seen, and none of that is considered.", "series": ["Loss of a proton from M(II) with 1 × glycinate, at a net charge of +1", "Loss of a proton from Pt(II) with 1 × L, at a net charge of +1", "Loss of a proton from Pt(II) with n × glycinate, at a net charge of +2 − n", "Loss of a proton from Pt(II) with 1 × glycinate, at a net charge of q"], "method": {"solvent": "There are two models of the water, both inside a continuum. The fuller one gives each solute 12 explicit outer waters, beyond any that are bound to its centre. The other has no outer waters. The continuum has no hydrogen bonds, and hydrates small or highly charged ions too weakly, so without outer waters a reaction that neutralises charge is often too favourable by many powers of ten.", "structures": "The learned potential OrbMol-v2, with a cheap continuum and corrections from DFT, searched the number of bound waters, the donors, the protons' places, the shape and the conformation. The lowest forms were then relaxed in B3LYP-D4 by PySCF, in C-PCM water with SMD's radii, with def2-SVP on H to F, def2-TZVP on heavier atoms (less the main groups' f functions), and diffuse functions on N, chalcogens and halogens. They were ranked by their free energy in ωB97M-V, the main method, less 8 kJ/mol for each bound water, which is our estimate of its gain from outer waters. The lowest was given outer waters, as were any close second and any likely form with one or two more bound waters, which may last only among outer ones. The lowest of those was then taken, by that method and the potential's vibrations, or by DFT's own where those were in doubt. It's used in every method. The model with no outer waters uses the form from which that cluster was begun, which needn't be its own lowest. Except under its clusters, a species is described below as it is with no outer waters.", "outer_waters": "The learned potential searched about 250 arrangements of the outer waters on that form, and B3LYP-D4 relaxed the whole of the likeliest cluster in which the solute keeps its protons and ligands. Its vibrations are from one-sided differences of DFT's forces, less the potential's estimate of their anharmonic error. A solute X has the chemical potential of X(H₂O)₁₂, less that of (H₂O)₁₂ at a twelfth of the liquid's concentration. One minimum so stands for the liquid's many arrangements. Bound waters may come off as it relaxes, which leaves more than 12 outer ones, and those further ones are subtracted at water's own chemical potential. The solute's conformation isn't searched again among the waters, so it may keep an inner hydrogen bond that they would really open. A free ligand, or an ion with only water's ligands, usually has the mean of two or three independent searches. Any CCSD(T) value with outer waters is ωB97M-V's, plus what CCSD(T) changes in the reaction without them, in which each proton is for this counted as H₃O⁺ less H₂O. There is none if a species has another form among the waters.", "free_energies": "All methods share the terms for nuclear motion: a rigid rotor with B3LYP-D4's unscaled harmonic vibrations, from differences of its forces, with Grimme's free-rotor entropy for modes under about 100 cm⁻¹. Small imaginary wavenumbers, which waters' nearly free turns often give, count as real. The terms include the spin's multiplicity and the symmetry number, which for a complex and its clusters is that of its donors on the nearest ideal polyhedron, halved if it's chiral and its ligand isn't. A linear complex has the whole molecule's, if that is larger. Other forms, conformers and orbital degeneracy aren't counted. Solutes are at 1 mol/L, and water is the pure liquid.", "energies": "Final energies are single points by PySCF, in the def2-TZVPD basis with density fitting, in SMD's continuum of water at 25 °C, with SMD18's radii for Br and I and at least 2 Å for each metal. Elements past Kr have def2's scalar-relativistic core potentials, and there is no other relativity, no spin–orbit coupling and no counterpoise correction. The second continuum is C-PCM, with 1.2 times the van der Waals radii (1.32 Å for H, and at least 2.4 Å for metals) and no surface tensions. The values in a vacuum are on the same structures. There most ions with two or more negative charges don't bind their last electrons, which only the basis holds in. CCSD(T) is a composite estimate of its basis limit in a vacuum, with ωB97M-V's solvation energy added: Hartree–Fock in quadruple zeta, MP2's correlation extrapolated from triple and quadruple zeta (both by PySCF), and Psi4's DLPNO-CCSD(T) less its local MP2 in triple zeta, with its normal cut-offs, but for a tight one on pairs and looser ones on triples. The bases are jun-cc-pV(n+d)Z for H, B to F and Al to Cl, cc-pwCVnZ for the d block, and aug-cc-pwCVnZ less its highest diffuse shell for the heavier p block, with core potentials from Cu on. The d block's outer cores and the heavier p block's d shells are correlated, and other cores are frozen. On 14 small reactions of ours, the local approximation was 0.014 eV (0.6% of their mean size) from canonical CCSD(T) on average, and at most 0.04 eV (3%), and bound every complex a little too weakly.", "water": "With outer waters, a water molecule's chemical potential is the step from (H₂O)₁₂ to (H₂O)₁₃, by the means of about 16 searches of each. Without them, it's that of one molecule in the continuum, at 55.34 mol/L.", "protons": "With outer waters, the proton's chemical potential is calculated, as the step from (H₂O)₁₂ to H⁺(H₂O)₁₂. Without them it isn't calculated: its hydration free energy is −1112.5 kJ/mol, which Tissandier and colleagues derived from measurements (as given by Kelly, Cramer and Truhlar, J. Phys. Chem. B 111, 408).", "properties": "Charges, spins and Wiberg's bond orders are of ωB97M-V's orbitals in SMD, in intrinsic atomic orbitals that are built on the free atoms' Hartree–Fock orbitals. The frontier levels are that calculation's too, where the lowest empty one is often a diffuse state, and the dipole is about the centre of mass.", "tests": "Of 464 species that were searched again with twice the starts, 13 came out over 14 kJ/mol lower with outer waters, which is 2.5 powers of ten in a constant, and 13 as much higher. The largest fall was 25 kJ/mol. Of 925 searches of outer waters on ions that had several, 1 ended over 25 kJ/mol above their middle one, or the lower of two. Such a stray is left out, but wouldn't be noticed in a complex with a ligand, which nearly always has only one. In 189 reactions with no outer waters, ωB97M-V/def2-QZVPPD was 2.9 kJ/mol from the main method on average (4.2% of their free energies' mean size). In 189 reactions with no outer waters, ωB97M-V by Psi4 was 0.9 kJ/mol from the main method on average (1.3% of their free energies' mean size).", "runs": "The runs below include those on rival forms, whose warnings needn't apply to the forms that are used."}, "results": [{"model": "with 12 outer waters", "equation": "[Pt(C₂H₄NO₂)(H₂O)₂]⁺ ⇌ [Pt(C₂H₄NO₂)(OH)(H₂O)] + H⁺", "known_error": "Against 183 pKa values of complexes and oxoacids that were measured, or follow from measured constants, ωB97M-V's values with 12 outer waters were 1.6 powers of ten off on average (26% of their mean size), with a mean error of −0.3. The other methods' average misses were: PBE0-D3(BJ) 2.2, r²SCAN-D4 2.6, CCSD(T) 2.1 (on 81). Between like-charged cases that differ only in the ion or the ligand, the 1548 changes were off by 55% of their measured mean size, and 90% of the 1221 of a power of ten or more had the right sign. Within one oxidation state, the 563 changes were off by 80% of their measured mean size, and 85% of the 362 of a power of ten or more had the right sign. The check of ωB97M-V, whose marks were 2 powers of ten, 50% and 85%, was missed. For the 50 with this case's charges, the mean error was −0.1, with a standard deviation of 2.5. Too few have this ion or this ligand to give an error for those.", "scatter": "Independent searches of one solute's outer waters scatter by about 6 kJ/mol, which here is a standard deviation of about 1.4 in the value.", "pKa": {"ωB97M-V": 5.9, "PBE0-D3(BJ)": 4.3, "r²SCAN-D4": 3.4, "CCSD(T)": 6.3}, "agreement": "The 4 methods agree in sign, and span 2.9, or 49% of ωB97M-V's value. They share the structures and the model of the water, whose errors aren't in that spread."}, {"model": "with no outer waters", "equation": "[Pt(C₂H₄NO₂)(H₂O)₂]⁺ ⇌ [Pt(C₂H₄NO₂)(OH)(H₂O)] + H⁺", "known_error": "Against 184 pKa values of complexes and oxoacids that were measured, or follow from measured constants, ωB97M-V's values with no outer waters were 3.7 powers of ten off on average (61% of their mean size), with a mean error of −1.6. The other methods' average misses were: PBE0-D3(BJ) 3.7, r²SCAN-D4 3.6, LC-ωPBE-D3(BJ) 3.8, CCSD(T) 4.3 (on 98). Between like-charged cases that differ only in the ion or the ligand, the 1583 changes were off by 91% of their measured mean size, and 87% of the 1256 of a power of ten or more had the right sign. Within one oxidation state, the 564 changes were off by 118% of their measured mean size, and 85% of the 363 of a power of ten or more had the right sign. The check of ωB97M-V, whose marks were 2 powers of ten, 50% and 85%, was missed. For the 50 with this case's charges, the mean error was −2.6, with a standard deviation of 3.1. Too few have this ion or this ligand to give an error for those.", "pKa": {"ωB97M-V": 2.2, "PBE0-D3(BJ)": 4.2, "r²SCAN-D4": 2.6, "LC-ωPBE-D3(BJ)": 5.0, "CCSD(T)": 4.1}, "agreement": "The 5 methods agree in sign, and span 2.8, or 127% of ωB97M-V's value. They share the structures and the model of the water, whose errors aren't in that spread.", "in_another_continuum": {"ωB97M-V in C-PCM": 0.4}}], "free_energy's_parts_kJ_per_mol": {"ωB97M-V energy in a vacuum": 941.9, "ωB97M-V SMD solvation": 235.3, "the protons' cited hydration": -1112.5, "B3LYP-D4 nuclear motion, with spin and symmetry": -52.2, "total with no outer waters": 12.4, "ωB97M-V change to the model with outer waters": 21.6, "total with 12 outer waters": 33.9}, "species": [{"species": "[Pt(C₂H₄NO₂)(H₂O)₂]⁺", "spin": "singlet", "spins_tried": ["singlet"], "coordination_number": 4, "shape": "square planar", "opposite_each_other": ["H₂O and amine N of C₂H₄NO₂", "H₂O and carboxyl O of C₂H₄NO₂"], "bonds_to_the_centre": [{"donor": "carboxyl O of C₂H₄NO₂", "B3LYP-D4_lengths_Å": [1.994], "ωB97M-V_bond_orders": [0.46]}, {"donor": "amine N of C₂H₄NO₂", "B3LYP-D4_lengths_Å": [2.02], "ωB97M-V_bond_orders": [0.52]}, {"donor": "H₂O", "B3LYP-D4_lengths_Å": [2.078, 2.094], "ωB97M-V_bond_orders": [0.32, 0.29]}], "ωB97M-V_charges_e": {"Pt": 0.87, "C₂H₄NO₂": -0.3, "H₂O, on average": 0.21}, "most_positive_proton": {"on": "O", "ωB97M-V_charge_e": 0.453, "B3LYP-D4_bond_length_Å": 0.975}, "ωB97M-V_levels_eV": {"highest filled": -9.809, "lowest empty": 0.497}, "ωB97M-V_dipole_D": 14.95, "ωB97M-V_SMD_solvation_energy_kJ_per_mol": -379.4, "CCSD_T1_diagnostic": 0.017, "B3LYP-D4_zero_point_energy_kJ_per_mol": 322.4, "symmetry_number": 1, "searched": {"relaxations by the learned potential": 352, "constitutions ranked by DFT": 26, "forms that DFT began to relax": 7}, "B3LYP-D4_harmonic_wavenumbers_cm⁻¹": "29 76 97 116 152 168 175 215 307 403 432 447 511 551 598 617 627 727 775 782 797 927 963 1041 1166 1185 1311 1322 1374 1416 1574 1582 1590 1695 3093 3160 3450 3510 3699 3706 3767 3772", "B3LYP-D4_atoms_Å": "Pt 0.000 0.000 0.000; N 0.022 -1.816 0.884; C -0.650 -2.805 -0.004; C -1.592 -2.115 -0.978; O -1.420 -0.826 -1.131; O -2.436 -2.742 -1.611; H 0.976 -2.122 1.104; H -0.475 -1.750 1.780; H 0.116 -3.318 -0.604; H -1.191 -3.557 0.586; O 1.492 0.783 1.215; O -0.085 1.831 -1.011; H 1.159 1.452 1.842; H -0.278 2.584 -0.422; H 2.197 1.223 0.705; H -0.779 1.849 -1.695", "its_clusters_with_outer_waters": [{"hydrogen_bonds_given_to_the_outer_waters": 5, "hydrogen_bonds_taken_from_them": 4, "ωB97M-V_charge_on_them_e": 0.28, "B3LYP-D4_bonds_to_the_centre_Å": {"carboxyl O of C₂H₄NO₂": [1.996], "amine N of C₂H₄NO₂": [2.028], "H₂O": [2.063, 2.089]}, "ωB97M-V_chemical_potential_less_that_with_no_outer_waters_kJ_per_mol": -26.1}], "the_first_cluster's_B3LYP-D4_atoms_Å": "Pt 0.000 0.000 0.000; N 0.265 -1.955 0.468; C -0.613 -2.809 -0.377; C -1.710 -1.996 -1.044; O -1.573 -0.700 -1.010; O -2.665 -2.523 -1.614; H 1.241 -2.254 0.383; H 0.004 -2.032 1.469; H -0.014 -3.263 -1.181; H -1.060 -3.619 0.215; O 1.567 0.668 1.164; O -0.454 1.982 -0.482; H 1.109 0.925 2.032; H -0.952 2.336 0.309; H 1.950 1.507 0.772; H -1.106 2.004 -1.252; O 0.083 1.110 3.234; H 0.446 1.445 4.092; H -0.623 1.713 2.915; O -1.856 2.475 1.739; H -2.559 1.838 1.460; H -2.308 3.314 1.919; O 1.322 1.620 5.589; H 1.982 2.329 5.552; H 1.839 0.780 5.512; O 3.153 -1.355 2.464; H 2.941 -1.155 3.402; H 2.672 -0.677 1.954; O -3.270 -1.702 2.371; H -3.429 -0.906 1.812; H -3.938 -1.654 3.072; O -2.148 1.984 -2.506; H -2.764 1.215 -2.594; H -2.711 2.771 -2.554; O 2.204 2.879 -0.159; H 1.270 2.886 -0.453; H 2.316 3.691 0.360; O 0.436 -2.527 5.470; H -0.064 -2.223 4.667; H -0.131 -2.306 6.223; O -0.656 -1.582 3.192; H -0.432 -0.623 3.219; H -1.618 -1.619 2.967; O -3.498 0.513 0.711; H -4.372 0.733 0.353; H -2.976 0.184 -0.050; O 2.524 -0.820 5.180; H 3.253 -1.070 5.768; H 1.795 -1.470 5.367; O -3.850 -0.195 -2.929; H -3.529 -1.001 -2.471; H -4.761 -0.077 -2.620"}, {"species": "[Pt(C₂H₄NO₂)(OH)(H₂O)]", "spin": "singlet", "spins_tried": ["singlet"], "coordination_number": 4, "shape": "square planar", "opposite_each_other": ["H₂O and amine N of C₂H₄NO₂", "OH and carboxyl O of C₂H₄NO₂"], "bonds_to_the_centre": [{"donor": "amine N of C₂H₄NO₂", "B3LYP-D4_lengths_Å": [2.023], "ωB97M-V_bond_orders": [0.5]}, {"donor": "carboxyl O of C₂H₄NO₂", "B3LYP-D4_lengths_Å": [2.054], "ωB97M-V_bond_orders": [0.34]}, {"donor": "OH", "B3LYP-D4_lengths_Å": [2.004], "ωB97M-V_bond_orders": [0.5]}, {"donor": "H₂O", "B3LYP-D4_lengths_Å": [2.097], "ωB97M-V_bond_orders": [0.29]}], "ωB97M-V_charges_e": {"Pt": 0.82, "C₂H₄NO₂": -0.4, "OH": -0.61, "H₂O": 0.19}, "most_positive_proton": {"on": "O", "ωB97M-V_charge_e": 0.447, "B3LYP-D4_bond_length_Å": 0.974}, "ωB97M-V_levels_eV": {"highest filled": -9.021, "lowest empty": 0.706}, "ωB97M-V_dipole_D": 7.96, "ωB97M-V_SMD_solvation_energy_kJ_per_mol": -144.1, "CCSD_T1_diagnostic": 0.0172, "B3LYP-D4_zero_point_energy_kJ_per_mol": 287.7, "symmetry_number": 1, "searched": {"relaxations by the learned potential": 176, "constitutions ranked by DFT": 12, "forms that DFT began to relax": 9}, "other_forms": [{"form": "[Pt(C₂H₄NO₂)(OH)(H₂O)₂]", "spin": "singlet", "shape": "square planar", "donors": {"amine N of C₂H₄NO₂": 1, "H₂O": 2, "OH": 1}, "free_energy_above_it_with_no_outer_waters_kJ_per_mol": {"ωB97M-V": 37.6, "PBE0-D3(BJ)": 35.3, "r²SCAN-D4": 33.9, "LC-ωPBE-D3(BJ)": 39.4}}], "B3LYP-D4_harmonic_wavenumbers_cm⁻¹": "48 81 106 116 140 175 181 224 286 383 418 508 543 552 606 607 718 740 782 892 924 964 1045 1167 1180 1317 1340 1383 1423 1575 1581 1660 3089 3155 3454 3514 3684 3768 3780", "B3LYP-D4_atoms_Å": "Pt 0.000 0.000 0.000; N 1.619 0.260 -1.184; C 2.672 1.010 -0.446; C 2.070 1.854 0.672; O 0.871 1.537 1.049; O 2.728 2.756 1.199; H 1.991 -0.631 -1.528; H 1.329 0.788 -2.014; H 3.258 1.638 -1.130; H 3.351 0.286 0.028; O -0.856 -1.461 -1.072; O -1.681 -0.175 1.241; H -2.187 -0.958 0.952; H -0.319 -2.259 -0.953; H -1.450 -0.339 2.173", "its_clusters_with_outer_waters": [{"hydrogen_bonds_given_to_the_outer_waters": 4, "hydrogen_bonds_taken_from_them": 4, "ωB97M-V_charge_on_them_e": -0.12, "B3LYP-D4_bonds_to_the_centre_Å": {"amine N of C₂H₄NO₂": [2.024], "carboxyl O of C₂H₄NO₂": [2.042], "OH": [2.011], "H₂O": [2.094]}, "ωB97M-V_chemical_potential_less_that_with_no_outer_waters_kJ_per_mol": -11.6}], "the_first_cluster's_B3LYP-D4_atoms_Å": "Pt 0.000 0.000 0.000; N 1.402 -0.067 -1.458; C 2.624 0.659 -1.032; C 2.336 1.633 0.100; O 1.221 1.458 0.744; O 3.146 2.514 0.406; H 1.634 -1.034 -1.703; H 0.995 0.361 -2.315; H 3.079 1.193 -1.878; H 3.361 -0.062 -0.650; O -1.216 -1.366 -0.836; O -1.382 0.173 1.563; H -2.284 0.151 1.189; H -1.006 -2.268 -0.521; H -1.303 -0.636 2.164; O -0.976 -1.940 3.066; H -0.253 -2.375 2.546; H -1.713 -2.570 3.057; O 0.086 0.811 -3.867; H -0.353 -0.071 -3.862; H -0.655 1.422 -3.638; O -2.215 2.254 -3.292; H -2.807 1.484 -3.434; H -2.338 2.453 -2.333; O -0.581 -4.126 -0.414; H -1.296 -4.686 -0.075; H -0.598 -4.236 -1.400; O -0.737 -4.239 -3.143; H 0.095 -4.421 -3.606; H -0.964 -3.303 -3.372; O -3.526 -0.201 -0.512; H -2.709 -0.784 -0.615; H -4.197 -0.739 -0.067; O -1.320 -1.574 -3.450; H -1.237 -1.469 -2.452; H -2.224 -1.246 -3.628; O 1.052 -2.866 1.444; H 0.556 -3.384 0.771; H 1.118 -1.979 1.037; O -3.766 -0.108 -3.300; H -3.833 -0.146 -2.316; H -4.674 -0.183 -3.629; O -2.798 2.573 -0.609; H -3.025 1.640 -0.425; H -2.057 2.808 -0.005; O -0.696 3.499 0.977; H 0.036 2.846 0.977; H -0.938 3.596 1.911; O 5.496 2.887 -1.024; H 5.330 3.644 -1.604; H 4.648 2.755 -0.540"}], "run_times": ["a search by a learned potential (OrbMol-v2, with a cheap continuum), with single points and forces by B3LYP-D4 in C-PCM water in PySCF, 3 runs (18 to 19 atoms): 321 to 375 s each on 8 vCPUs (AMD EPYC).", "relaxation of the likeliest forms by B3LYP-D4 in C-PCM water, in PySCF, 3 runs (16 to 19 atoms): 364 to 655 s each on 8 vCPUs (AMD EPYC, Intel Xeon).", "a search by a learned potential (OrbMol-v2, with a cheap continuum), with single points by B3LYP-D4 in C-PCM water in PySCF (3 atoms): 18 s on 8 vCPUs (AMD EPYC).", "relaxation of the likeliest forms by B3LYP-D4 in C-PCM water, in PySCF (3 atoms): 17 s on 4 vCPUs (AMD EPYC).", "vibrations by B3LYP-D4 in C-PCM water, in PySCF (3 atoms): 5 s on 4 vCPUs (AMD EPYC).", "def2-TZVPD single points in PySCF, in four functionals in SMD water, and in ωB97M-V also in C-PCM and a vacuum, 9 runs (3 to 18 atoms): 11 to 376 s each on 4 vCPUs (AMD EPYC).", "vibrations by B3LYP-D4 in C-PCM water, in PySCF, 3 runs (15 to 18 atoms): 177 to 315 s each on 16 vCPUs (AMD EPYC, Intel Xeon).", "a search of outer waters by a learned potential (OrbMol-v2, with a cheap continuum), 2 runs (51 to 52 atoms): 709 to 972 s each on 32 vCPUs (AMD EPYC).", "relaxation with outer waters by B3LYP-D4 in C-PCM water, in PySCF, 2 runs (51 to 52 atoms): 605 to 1,121 s each on 16 vCPUs (AMD EPYC).", "vibrations with outer waters by B3LYP-D4 in C-PCM water, in PySCF, 4 runs (51 to 52 atoms): 1,653 to 3,566 s each on 32 vCPUs (Intel Xeon).", "def2-TZVPD single points in PySCF, in three functionals in SMD water, 2 runs (51 to 52 atoms): 1,086 to 1,148 s each on 16 vCPUs (AMD EPYC)."]}